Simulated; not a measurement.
{"formula": "WSeS", "space_group": "P-3m1", "property": "Seebeck coefficient against doping and temperature", "of": {"carriers": "electrons"}, "method": {"name": "Boltzmann equation at a constant relaxation time, on HSE06's bands with spin–orbit coupling, as our own script fitted them to its levels and r²SCAN's", "program": "The DFT code and BoltzTraP2 26.3.1", "known_error": "In our tests on 16 doped crystals with gaps under 1 eV in r²SCAN, it missed 66 measured coefficients by 20 μV/K in the median, and nine in ten by under 70. Our checks add no k-points between the lines that a note describes, so a value can occasionally be off by several times what they show, above all where many bands cross near an edge, as in a supercell."}, "notes": ["Each mass is that of one parabolic band with as many electrons and the same conductivity or Seebeck coefficient. Those are of the electrons alone, and count the undoped crystal's own among them.", "While one sign of carrier conducts, the coefficient depends on how the relaxation time changes with energy, and not on its length. The second set of values has scattering in proportion to the density of states, which in doped crystals missed measurements by more, nearly always falling short, and sometimes had the wrong sign.", "Doping only moves the Fermi level in the static crystal's bands, which is crude at 10²¹ per cm³. Phonon drag and polarons are left out, and whether the crystal can be so doped or so heated isn't calculated.", "The remaining notes are on the crystal's structure and ground state.", "With spin–orbit coupling a gap in r²SCAN+rVV10 is usually too narrow, so it needn't be nearer the real one than the gap without."], "caution": "Some of these results are doubtful; see the notes after them.", "values": {"net_doping_per_cm3": [1e+18, 1e+19, 1e+20, 1e+21], "seebeck_coefficient_microvolt_per_K": {"300 K": [-487, -291, -111, -33], "600 K": [-558, -360, -166, -58], "900 K": [-545, -403, -210, -82]}, "seebeck_coefficient_with_scattering_by_density_of_states_microvolt_per_K": {"300 K": [-458, -266, -106, 25], "600 K": [-540, -343, -150, 29], "900 K": [-515, -373, -175, 13]}, "seebeck_coefficient_by_axis_microvolt_per_K": {"a": {"300 K": [-487, -291, -111, -32], "600 K": [-558, -360, -166, -57], "900 K": [-545, -402, -208, -80]}, "c": {"300 K": [null, null, null, null], "600 K": [null, null, null, null], "900 K": [null, null, null, null]}}, "conductivity_over_relaxation_time_1e18_per_ohm_m_s": {"300 K": [0.072, 0.71, 6.6, 45], "600 K": [0.066, 0.66, 6.4, 44], "900 K": [0.068, 0.62, 6.0, 42]}, "conductivity_over_relaxation_time_by_axis_1e18_per_ohm_m_s": {"a": {"300 K": [0.11, 1.1, 9.9, 66], "600 K": [0.099, 0.99, 9.6, 64], "900 K": [0.1, 0.92, 8.9, 61]}, "c": {"300 K": [null, null, null, null], "600 K": [null, null, null, null], "900 K": [null, null, null, null]}}, "undoped_seebeck_coefficient_microvolt_per_K": {"600 K": -219, "900 K": -176}, "undoped_seebeck_coefficient_with_scattering_by_density_of_states_microvolt_per_K": {"600 K": -148, "900 K": -156}, "undoped_seebeck_coefficient_by_axis_microvolt_per_K": {"a": {"600 K": -221, "900 K": -180}, "c": {"600 K": null, "900 K": null}}, "undoped_conductivity_over_relaxation_time_1e18_per_ohm_m_s": {"600 K": 0.00077, "900 K": 0.026}, "undoped_conductivity_over_relaxation_time_by_axis_1e18_per_ohm_m_s": {"a": {"600 K": 0.0011, "900 K": 0.039}, "c": {"600 K": null, "900 K": null}}, "undoped_carriers_of_each_sign_per_cm3": {"600 K": 7000000000000000.0, "900 K": 2.6e+17}, "fermi_level_above_the_conduction_band_bottom_eV": {"300 K": [-0.09, -0.02, 0.06, 0.39], "600 K": [-0.22, -0.1, 0.04, 0.37], "900 K": [-0.37, -0.19, 0.01, 0.34]}, "conductivity_mass_in_electron_masses": {"300 K": [0.39, 0.4, 0.43, 0.62], "600 K": [0.42, 0.43, 0.44, 0.64], "900 K": [0.46, 0.46, 0.47, 0.68]}, "seebeck_mass_in_electron_masses": {"300 K": [0.95, 0.95, 0.88, 1.1], "600 K": [0.83, 0.82, 0.76, 0.99], "900 K": [0.77, 0.77, 0.75, 0.95]}, "highest_power_factor_over_relaxation_time_1e10_W_per_m_K2_s": {"300 K": 8.9, "600 K": 18, "900 K": 28}, "doping_at_that_power_factor_per_cm3": {"300 K": 5e+19, "600 K": 1e+20, "900 K": 1e+21}, "seebeck_coefficient_at_that_power_factor_microvolt_per_K": {"300 K": -159, "600 K": -169, "900 K": -82}, "with_a_coefficient_of_at_least_100_microvolt_per_K": {"highest_power_factor_over_relaxation_time_1e10_W_per_m_K2_s": {"900 K": 28}, "doping_at_that_power_factor_per_cm3": {"900 K": 2e+20}, "seebeck_coefficient_at_that_power_factor_microvolt_per_K": {"900 K": -159}}, "gap_of_these_bands_eV": 0.96}, "structure": {"cell": {"a": 3.232, "c": 25.659}, "sites": [["W", "2d", "1/3", "2/3", 0.1207], ["W", "2d", "1/3", "2/3", 0.6293], ["Se", "2d", "1/3", "2/3", 0.3048], ["Se", "2d", "1/3", "2/3", 0.4365], ["S", "2d", "1/3", "2/3", 0.8191], ["S", "2d", "1/3", "2/3", 0.9393]], "relaxed_in": "r²SCAN+rVV10", "starting_structure": "a calculated one from the Alexandria database"}, "ground_state": {"method": "r²SCAN+rVV10", "program": "dft", "energy_above_hull_meV_per_atom": 13, "magnetic_order": "none"}, "notes_on_the_results": {"notes": ["The bands are r²SCAN's, corrected by a fit to HSE06's own levels at 35 k-points. Near the edges the fit misses a point that is left out of it by about 5 meV, on average.", "The bands have a gap of 0.96 eV, against a gap of 0.73 eV in r²SCAN with spin–orbit coupling. HSE06 was made self-consistent on a thin k-mesh, which can widen a narrow gap by about 0.05 eV.", "The sums count the calculated bands' states within 1.2 eV of the band edges, with BoltzTraP2's limit on the Fermi function's argument (fd._FD_XMAX) set to 60. For the second set, our script finds the mean squared velocity at each energy in bins of 0.005 meV, on up to eight randomly shifted k-meshes.", "BoltzTraP2 interpolated the bands from 443 k-points that symmetry leaves distinct, and misses further points near the edges by about 1 meV. The crystal's lattice planes lie up to 25.7 Å apart, so each k-point near a band edge was put on a line of 16 across the zone, at right angles to those planes. As a check, the sums were repeated with lines of half as many, and with a Fourier series that is smoother from one line to the next, each time with other random shifts. That changes the given tables of Seebeck coefficients and conductivities by 4% or less, with a coefficient's size taken as at least 86 μV/K and at most 500. Any that it changes by over 5%, or doesn't give, is null, as is an axis's coefficient wherever its conductivity is. So is any mass or power factor that rests on one, or itself changes by over 10%, or whose best doping isn't settled. The values along an axis are null wherever it conducts under 2% as well as the best, since the fit's errors of a few meV can exceed the bands' own dispersion along it.", "The undoped crystal's own electrons and holes change the coefficient by 10 μV/K or more up to 10¹⁸ per cm³ at 900 K, and the second set's often at heavier doping and lower temperature too. Those values hang on the gap, and on giving electrons and holes the same relaxation time.", "The undoped values hang on the gap, and the coefficient above all on the assumption that electrons and holes have the same relaxation time. At 600 K they hold only for a perfect crystal, since a real one's defects can outnumber so few carriers. At 300 K so few carriers cross the gap that they aren't given.", "The values without an axis are for grains of all orientations side by side. It can conduct under 5% as well along c as it does at best, so the coefficient there is of little use, and a few carriers of the other sign can set it.", "The highest power factor is sought among the dopings of 10¹⁷ to 10²¹ per cm³ that give the coefficient the carriers' own sign, and leave the Fermi level within 0.5 eV of the gap. At 900 K it is still rising at one of those limits. At 900 K its coefficient is under 100 μV/K in size, so the carriers' own conduction of heat would leave a poor thermoelectric.", "The remaining notes are on the crystal's structure and ground state.", "At its size, the gap in r²SCAN+rVV10 is typically 20 to 40% too narrow, by our tests, and can be under half the real one."]}, "run_times": {"this_property": ["r²SCAN single point, 2 runs (12 atoms): 7 s (49 k-points) and 13 s (225 k-points) on 4 vCPUs (AMD EPYC).", "r²SCAN single point with band energies (12 atoms, 144 k-points, bands at 122 k-points): 13 s on 16 vCPUs (AMD EPYC).", "r²SCAN single point with band energies (12 atoms, 144 k-points, bands at 21 k-points): 9 s on 4 vCPUs (AMD EPYC).", "r²SCAN+SOC single point with band energies, 8 runs (12 atoms, 144 k-points): from 13 s (bands at 5 k-points) to 70 s (bands at 95 k-points) on 16 vCPUs, summing to 5.6 min.", "Gaussian-process model of a hybrid's correction to the bands, 3 runs: 1 s each on 4 vCPUs (Intel Xeon), summing to 3 s.", "HSE06+SOC single point with band energies, 3 runs (12 atoms, 25 k-points, light settings): from 1.9 min to 3.0 min (both of those: bands at 9 k-points) on 16 vCPUs (AMD EPYC), summing to 7.6 min.", "BoltzTraP2, band interpolation and Boltzmann transport, 3 runs (12 atoms, 8 bands): from 17 s (231 irreducible k-points) to 65 s (443 irreducible k-points) on 4 vCPUs (AMD EPYC), summing to 2.4 min.", "Together these used 3.8 vCPU-hours."]}}